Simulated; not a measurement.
{"formula": "CsK3In2Cl6", "space_group": "C2/m", "property": "orbital make-up of the electronic states", "method": {"name": "r²SCAN+rVV10, with Löwdin's projections of the states", "program": "our DFT code", "known_error": "In our tests on 61 crystals, our DFT code and VASP agreed within 0.05 eV on a centre and 1 point on a share nine times in ten, but another choice of orbitals often changes a share by 10 to 60% of itself, and typically moves a centre by 0.1 eV, or by 0.3 for an early metal's d and 0.7 for a metal's p."}, "notes": ["Our DFT code projects the states on free atoms' orbitals, made orthogonal by Löwdin's method, and our own script averages over energy, so counts and shares are approximate.", "A shell's centre is the mean energy of the middle 80% of its filled states, over all its element's atoms, and its marks are the means around their 10% and 90% points. Its count includes its share of the bonds, so a formally empty shell has one too.", "Energies are from the valence-band top, and states are counted down to −17 eV. A shell may have gaps between its marks, so its centre is a mean and needn't be a level. Weight in a distant band can pull a mark far out, and the centre too.", "The shares of the highest filled and the lowest empty state are means over any states that are degenerate with them. Those within 0.3 eV can differ, since a flatter band nearby can outweigh that state.", "The rest of the states lies in shells that aren't named, such as most elements' outer s, or in no orbital, as between the atoms. Most metals' empty p shells aren't projected on, so their neighbours' counts and shares take in part of that weight.", "The empty d shell of Cs isn't projected on, so the other atoms' shares take in part of that weight.", "These states are calculated without spin–orbit coupling, which would split Cs 5p and In 5p.", "The remaining notes are on the crystal's structure and ground state.", "The gap of a halide in r²SCAN+rVV10 is typically 25 to 35% too narrow, by our tests."], "values": {"filled_shells": {"Cs 5p": {"electrons_per_atom": 6.0, "centre_eV": -7.09, "lower_mark_eV": -7.3, "upper_mark_eV": -6.6}, "K 3p": {"electrons_per_atom": 6.0, "centre_eV": -12.27, "lower_mark_eV": -12.4, "upper_mark_eV": -12.1}, "In 5s": {"electrons_per_atom": 1.9, "centre_eV": -1.93, "lower_mark_eV": -3.9, "upper_mark_eV": 0.0}, "In 5p": {"electrons_per_atom": 0.8, "centre_eV": null, "lower_mark_eV": null, "upper_mark_eV": -1.9}, "Cl 3p": {"electrons_per_atom": 5.7, "centre_eV": -1.99, "lower_mark_eV": -2.9, "upper_mark_eV": -1.2}}, "shares_within_0.3_eV_of_the_valence_band_top_percent": {"Cl 3p": 48, "In 5s": 47, "In 5p": 1, "the rest": 3}, "shares_within_0.3_eV_of_the_conduction_band_bottom_percent": {"In 5p": 73, "Cl 3p": 10, "the rest": 17}, "shares_of_the_highest_filled_state_percent": {"In 5s": 49, "Cl 3p": 48, "In 5p": 1, "the rest": 1}, "shares_of_the_lowest_empty_state_percent": {"In 5p": 62, "Cl 3p": 2, "the rest": 36}}, "structure": {"cell": {"a": 20.01, "b": 4.461, "c": 9.13, "beta": 105.53}, "sites": [["Cs", "2a", 0, 0, 0], ["K", "2c", 0, 0, 0.5], ["K", "4i", 0.3324, 0, 0.1716], ["In", "4i", 0.3296, 0, 0.6727], ["Cl", "4i", 0.1748, 0, 0.5871], ["Cl", "4i", 0.1754, 0, 0.0784], ["Cl", "4i", 0.4909, 0, 0.2699]], "relaxed_in": "r²SCAN+rVV10", "starting_structure": "a calculated one from the Alexandria database"}, "ground_state": {"method": "r²SCAN+rVV10", "program": "our DFT code", "energy_above_hull_meV_per_atom": 78, "magnetic_order": "none"}, "notes_on_the_results": {"notes": ["Part of In 5p lies far down, among the s bands, which pull its lower mark down to −14.4 eV, and can pull its centre too, which comes out at −4.18 eV, so neither is given as a value.", "The highest energy at which Cs 5p holds most of the states is −6.89 eV, and the next band begins 2.90 eV above that. The highest energy at which K 3p holds most of the states is −12.04 eV, and the next band begins 4.65 eV above that."]}, "run_times": {"this_property": ["Our DFT code, r²SCAN+rVV10 single point with density of states (12 atoms, 108 k-points, 1,183-point k-mesh for the density of states): 1.7 min on 16 vCPUs (Intel Xeon)."]}}